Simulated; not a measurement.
{"formula": "CaMn2PuO6", "space_group": "Cm", "property": "plasma frequency and Fermi velocity", "method": {"name": "r²SCAN+U (U = 1.7 eV on Mn and 1 eV on Pu)", "program": "The DFT code and BoltzTraP2 26.3.1", "known_error": "In our tests on 28 metals, its plasma frequencies missed the measured ones by 13% in the median and were mostly too high, most of all in the magnets Fe and FeSn, at 1.7 and 2.6 times the measured."}, "notes": ["BoltzTraP2 interpolated the bands from 476 irreducible k-points. The sums over the Fermi surface are at 300 K, without spin–orbit coupling. The plasma frequency is Drude's, unscreened. All electrons are taken to have one mean free path λ, which isn't calculated. Correlations that make electrons heavier are left out.", "In reality an actinide's 5f bands are much changed by spin–orbit coupling and by correlation, which are left out, so these figures are only a rough guide wherever those bands reach the Fermi level.", "These figures depend on the U, and this method can leave a real Mott insulator metallic.", "These are the figures of the magnetic order that is given, and can change much with that order.", "The remaining notes are on the crystal's structure and ground state.", "An order of f orbitals can distort a crystal far more here than it really does.", "r²SCAN+U can choose the wrong magnetic order, or give one to a crystal that really has none."], "caution": "The crystal's structure or ground state is in some doubt; see the notes after the results.", "values": {"plasma_frequency_eV": 2.17, "rms_fermi_velocity_1e5_m_per_s": 2.03, "resistivity_times_mean_free_path_1e-16_ohm_m2": 28.3, "lowest_plasma_frequency_eV": 1.91, "highest_plasma_frequency_eV": 2.33, "resistivity_times_mean_free_path_along_best_axis_1e-16_ohm_m2": 25.3, "resistivity_times_mean_free_path_along_worst_axis_1e-16_ohm_m2": 30.4, "spin_polarisation_of_current_percent": 100}, "structure": {"cell": {"a": 7.658, "b": 7.644, "c": 5.384, "beta": 134.63}, "sites": [["Ca", "2a", 0, 0, 0], ["Mn", "4b", 0.0113, 0.2507, 0.5115], ["Pu", "2a", 0.5265, 0, 0.032], ["O", "2a", 0.1075, 0, 0.609], ["O", "2a", 0.426, 0, 0.4158], ["O", "4b", 0.2561, 0.3016, 0.0112], ["O", "4b", 0.2575, 0.3001, 0.5036]], "relaxed_in": "r²SCAN+U (U = 1.7 eV on Mn and 1 eV on Pu)", "starting_structure": "a calculated one from the Alexandria database"}, "ground_state": {"method": "r²SCAN+U", "program": "dft", "energy_above_hull_meV_per_atom": 97, "magnetic_order": "ferromagnetic", "kind_of_order_is_decided_in_this_method": false}, "notes_on_the_results": {"notes": ["The plasma frequency is 2.33 eV at 13° from a, 2.25 at 13° from the normal to the ab plane and 1.91 along b, with a root mean square of 2.17.", "The resistivity times λ is 25.3 × 10⁻¹⁶ Ω m² at 4° from the normal to the ab plane, 30.0 along b and 30.4 at 4° from a, with a harmonic mean of 28.3.", "The mean plasma frequency is 2.17 eV for the majority spin and 0.00 eV for the minority spin, which add in squares. In these sums the two spins have 0.49 and 0.00 states per eV and atom. With one relaxation time, the current's spin polarisation is 100%, in favour of the majority spin.", "The remaining notes are on the crystal's structure and ground state.", "The crystal's relaxation moved far from the starting structure.", "The crystal's relaxation began in space group R3 with 10 atoms in the primitive cell, and didn't keep that symmetry.", "The ground state's moments on plutonium are the spins alone, without the orbital moments that spin–orbit coupling brings. The real moments on plutonium, and their order, may be quite different, or they may vanish.", "The magnetic order is undecided, since the states that were compared may fill their orbitals differently.", "The crystal comes out as a metal with its U, which suits insulators: a U favours moments, and an order of charges or orbitals that would open a gap can be missed."]}, "run_times": {"this_property": ["r²SCAN+U single point with band energies, 3 runs (10 atoms, 9×9×9 k-mesh, spin-polarised): from 1.9 min (bands at 320 k-points) to 3.3 min (bands at 476 k-points) on 16 vCPUs (Intel Xeon), summing to 7.8 min.", "BoltzTraP2, band interpolation and Boltzmann transport, 2 runs (10 atoms, 4 bands): 4 s (476 irreducible k-points) and 5 s (205 irreducible k-points) on 4 vCPUs (AMD EPYC).", "Together these used 2.1 vCPU-hours."]}}